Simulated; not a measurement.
{"formula": "BaMnGe", "space_group": "P4/nmm", "property": "altermagnetism and spin splitting", "method": {"name": "r²SCAN", "program": "dft", "known_error": "Its classing of a given order agreed with a second analysis for all 137 antiferromagnets in our tests, so it is as sure as the calculated order and structure."}, "notes": ["These values belong to the calculated collinear order, which may well not be the real one, and another order would have others.", "In the calculated order, spins are opposed in all of the Mn–Mn pairs at 3.18 Å and in none at 4.50 Å. The real crystal's pattern can be another.", "The remaining notes are on the crystal's structure and ground state.", "r²SCAN can give a metal moments that are too large, or that the real one lacks, and can choose the wrong order.", "r²SCAN's large moments on Mn made several metals' volumes over 5% too large in our tests."], "values": {"is_altermagnet": false, "largest_spin_moment_within_a_sphere_μB": 4.08}, "measured": ["Measured: ordered moment 3.7 μB (powder, for Mn, neutron diffraction)."], "structure": {"origin_choice": 2, "cell": {"a": 4.498, "c": 7.985}, "sites": [["Ba", "2c", 0.25, 0.25, 0.3258], ["Mn", "2a", 0.75, 0.25, 0], ["Ge", "2c", 0.25, 0.25, 0.817]], "relaxed_in": "r²SCAN", "starting_structure": "a measured one from the Crystallography Open Database"}, "ground_state": {"method": "r²SCAN", "program": "dft", "energy_above_hull_meV_per_atom": 0, "magnetic_order": "antiferromagnetic"}, "notes_on_the_results": {"notes": ["It isn't an altermagnet, since a translation takes one spin's atoms to the other's, which makes the two spins' bands the same at every k-point. None of the orders that were searched is one."]}}